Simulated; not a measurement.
{"formula": "Fe2VGa", "space_group": "P4/mmm", "property": "relaxed structure and formation energy", "method": {"name": "r²SCAN", "program": "dft", "known_error": "On magnetic metals in our tests, it missed measured formation enthalpies by 0.08 eV per atom and volumes by 2% on average. Its competing phases and elements may have used any of our builds. Put on one zero, their energies agreed within 0.13 meV per atom in nine of ten, but about one magnetic run in fifty ended in another state."}, "notes": ["A learned potential took the relaxation's first steps, and DFT finished it. No distortion of lower symmetry was looked for, except any that an order of spins or orbitals brings, so the crystal may be unstable against one.", "The hull is built from a list of measured and predicted phases of these elements, in the same method. Most of those were relaxed by a learned potential and then loosely by DFT, which in a few left the potential's cell as it was.", "In our tests the cohesive energies of 22 transition metals missed by 0.4 eV per atom on average, and a compound carries its elements' errors in proportion.", "The states at the Fermi level are averaged over about 0.1 eV.", "r²SCAN puts the magnetic metals Cr, Fe and Co too low in energy beside many of their compounds, so one that has been made can seem unstable, most of all where that element is among its competing phases. In our tests, the formation energies of CoSb, Co₂P, Zr₂Co, HfCo₂, FeGe, FeSi and Cr₃Si lay about 0.1 to 0.2 eV per atom above measured ones, but those of Pt's alloys with Cr or Fe (CrPt₃, FePt, FePt₃ and Fe₃Pt) lay about as far below.", "r²SCAN can give a metal moments that are too large, or that the real one lacks, and can choose the wrong order."], "caution": "Some of these results are doubtful; see the notes after them.", "values": {"formation_energy_eV_per_atom": -0.093, "energy_above_hull_meV_per_atom": 88, "cohesive_energy_eV_per_atom": 4.3, "band_gap_eV": 0.0, "states_at_fermi_level_per_eV_per_atom": 0.38, "unenhanced_sommerfeld_coefficient_mJ_per_K2_per_mol_of_atoms": 0.91, "density_g_per_cm3": 8.0, "volume_Å3_per_atom": 12.05, "magnetic_order": "antiferromagnetic", "kind_of_order_is_decided_in_this_method": true, "net_moment_μB_per_formula_unit": 0.0, "dimensions_of_bonding": 3, "is_polar": false, "nearest_neighbours_Å": {"Fe–V": 2.48, "Fe–Ga": 2.52}, "neighbours": {"Fe": "4 V at 2.48 Å, 4 Ga at 2.52 Å and 6 Fe (1 at 2.74, 1 at 2.88 and 4 at 2.93 Å)", "V": "8 Fe at 2.48 Å, 2 Ga at 2.81 Å and 4 V at 2.93 Å", "Ga": "8 Fe at 2.52 Å, 2 V at 2.81 Å and 4 Ga at 2.93 Å"}, "lowest_mixture_of_other_formulas": [{"formula": "Fe3Ga", "space_group": "Pm-3m", "share_of_atoms": 0.333, "formation_energy_eV_per_atom": -0.126, "structure_is_from": "the Materials Project"}, {"formula": "VFe3", "space_group": "Immm", "share_of_atoms": 0.333, "formation_energy_eV_per_atom": -0.115, "structure_is_from": "our own calculations"}, {"formula": "VGa", "space_group": "P4/mmm", "share_of_atoms": 0.333, "formation_energy_eV_per_atom": -0.301, "structure_is_by_analogy": true}], "energy_above_that_mixture_meV_per_atom": 88}, "structure": {"cell": {"a": 2.927, "c": 5.628}, "sites": [["Fe", "2g", 0, 0, 0.2438], ["V", "1c", 0.5, 0.5, 0], ["Ga", "1d", 0.5, 0.5, 0.5]], "relaxed_in": "r²SCAN", "before_relaxation": {"source": "a calculated one from the Open Quantum Materials Database", "space_group": "P4/mmm", "cell": {"a": 2.877, "c": 5.669}, "sites": [["Fe", "2g", 0, 0, 0.2375], ["V", "1c", 0.5, 0.5, 0], ["Ga", "1d", 0.5, 0.5, 0.5]]}}, "notes_on_the_results": {"notes": ["The formation energy is relative to ferromagnetic bcc Fe, bcc V and α-Ga.", "Another structure of this formula, one from the Materials Project in space group Fm-3m, lies 70 meV per atom below the crystal. That structure has a formation energy of −0.163 eV per atom and 12.1 Å³ per atom, and is listed with 4 atoms in its primitive cell. On its own mesh of k-points, that structure's gap is zero in r²SCAN. The Materials Project or the COD lists a sample in that space group.", "In its magnetic order, a distortion strains the crystal by up to 1.9%, which is averaged out in the structure that is given."]}, "run_times": {"relaxation_and_ground_state": ["The learned potential PET-OMat, first guess at the structure, which DFT may not use (4 atoms): 6 s on 4 vCPUs (AMD EPYC).", "r²SCAN single point, 5 runs (4 atoms, spin-polarised): from 16 s (192 k-points) to 22 s (800 k-points, light settings) on 4 vCPUs (Intel Xeon), summing to 91 s.", "r²SCAN relaxation, 7 runs (4 atoms, spin-polarised): from 13 s (720 k-points, 5 steps) to 27 s (810 k-points, 6 steps) on 4 vCPUs (Intel Xeon), summing to 2.6 min.", "r²SCAN relaxation, 8 runs: from 12 s (4 atoms, 4,624 k-points, 6 steps) to 25 s (8 atoms, 400 k-points, spin-polarised, 9 steps) on 16 vCPUs (Intel Xeon), summing to 2.4 min.", "r²SCAN single point, 30 runs: from 4 s (4 atoms, 648 k-points, light settings) to 29 s (8 atoms, 324 k-points, spin-polarised, light settings) on 4 vCPUs (Intel Xeon), summing to 5.9 min.", "r²SCAN single point, 4 runs (spin-polarised): from 18 s (16 atoms, 252 k-points, light settings) to 21 s (16 atoms, 256 k-points, light settings) on 16 vCPUs (Intel Xeon), summing to 78 s.", "r²SCAN single point with band energies (8 atoms, 864 k-points, bands at 335 k-points, spin-polarised): 28 s on 16 vCPUs (Intel Xeon).", "Together these used 1.8 vCPU-hours."]}}